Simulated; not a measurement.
{"formula": "Al2(B3O7)(OH)", "space_group": "Pnma", "property": "electric field gradients and quadrupole couplings", "method": {"name": "r²SCAN", "program": "dft", "known_error": "In our tests on 74 crystals, 83 quadrupole couplings of various elements lay typically 10% from the measured ones, and within 25% four times in five, though small ones can be far off."}, "notes": ["The gradients are for atoms at rest. Vzz is the tensor's principal value of largest size. A coupling is the size of eQVzz/h, for the isotope's tabulated quadrupole moment Q (Stone, IAEA, INDC(NDS)-0833, 2021). A site's number counts its element's sites in the structure's order.", "Our tests had no ²H. Where water or a CH₃, NH₃ or NH₄ group turns, a measured coupling is an average, and can be far smaller.", "The remaining notes are on the crystal's structure and ground state.", "The gap in r²SCAN is typically 20 to 30% too narrow, by our tests."], "caution": "Some of these results are doubtful; see the notes after them.", "values": {"sites": {"Al": {"Vzz_1e21_V_per_m2": -1.01, "asymmetry": 0.5, "Vzz_axis": "towards a neighbouring O", "isotope": "27Al", "quadrupole_coupling_size_MHz": 3.57, "highest_NQR_line_MHz": 1.02}, "H": {"Vzz_1e21_V_per_m2": 4.07, "asymmetry": 0.02, "isotope": "2H", "quadrupole_coupling_size_MHz": 0.281, "highest_NQR_line_MHz": 0.213}, "B1": {"Vzz_1e21_V_per_m2": 2.66, "asymmetry": 0.1, "isotope": "11B", "quadrupole_coupling_size_MHz": 2.61, "highest_NQR_line_MHz": 1.31}, "B2": {"Vzz_1e21_V_per_m2": 2.56, "asymmetry": 0.4, "isotope": "11B", "quadrupole_coupling_size_MHz": 2.51, "highest_NQR_line_MHz": 1.29}, "O1": {"Vzz_1e21_V_per_m2": 6.0, "asymmetry": 0.01, "isotope": "17O", "quadrupole_coupling_size_MHz": 3.71, "highest_NQR_line_MHz": 1.11}, "O2": {"Vzz_1e21_V_per_m2": 10.7, "asymmetry": 0.56, "isotope": "17O", "quadrupole_coupling_size_MHz": 6.63, "highest_NQR_line_MHz": 1.89}, "O3": {"Vzz_1e21_V_per_m2": 6.53, "asymmetry": 0.55, "isotope": "17O", "quadrupole_coupling_size_MHz": 4.04, "highest_NQR_line_MHz": 1.15}, "O4": {"Vzz_1e21_V_per_m2": 8.77, "asymmetry": 0.56, "isotope": "17O", "quadrupole_coupling_size_MHz": 5.43, "highest_NQR_line_MHz": 1.54}, "O5": {"Vzz_1e21_V_per_m2": 6.8, "asymmetry": 0.84, "isotope": "17O", "quadrupole_coupling_size_MHz": 4.21, "highest_NQR_line_MHz": 1.14}}}, "structure": {"cell": {"a": 7.526, "b": 10.529, "c": 8.831}, "sites": [["Al", "8d", 0.0603, 0.1147, 0.067], ["H", "4c", 0.3255, 0.25, 0.3126], ["B", "4c", 0.2674, 0.25, 0.8356], ["B", "8d", 0.2442, 0.0187, 0.7964], ["O", "4c", 0.178, 0.25, 0.9699], ["O", "4c", 0.4252, 0.25, 0.3815], ["O", "8d", 0.1179, 0.007, 0.9104], ["O", "8d", 0.1858, 0.6386, 0.2659], ["O", "8d", 0.2055, 0.0824, 0.2168]], "relaxed_in": "r²SCAN", "starting_structure": "a measured one from the Crystallography Open Database"}, "ground_state": {"method": "r²SCAN", "program": "dft", "energy_above_hull_meV_per_atom": 1, "magnetic_order": "none"}, "notes_on_the_results": {"notes": ["By Löwdin's projections, Al's p orbital along the axis of Vzz holds 0.37 electrons, and the two across it 0.37 each on average. These counts move charge from anions to cations, so they compare only between sites with like neighbours, and to about 0.03 electron. In our tests an imbalance of under 0.2 electron followed the gradient poorly.", "Where the asymmetry is near 1, Vzz's sign and axis say little."]}, "run_times": {"this_property": ["r²SCAN single point with electric field gradients (56 atoms, 72 k-points): 15 s on 16 vCPUs (AMD EPYC).", "r²SCAN single point (56 atoms, 72 k-points): 30 s on 16 vCPUs (AMD EPYC).", "Together these used 12 vCPU-minutes."]}}